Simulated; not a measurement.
{"film": "amorphous HfSiO₄", "guest": "Rb", "method": "Plane-wave PAW DFT in our DFT code, at Γ, in fixed periodic cells with one added atom of the guest. Many starts were proposed by a learned potential, and r²SCAN found every structure here, with a cutoff of 330 eV, coarse grids and a held total spin. Energies are single points at those structures, with a free spin and the program's search for lower electronic states, in r²SCAN, r²SCAN+rVV10 and PBEsol at 570 eV, and in HSE06 and DD-PBE0 at 510 eV. (The cutoffs are smooth, and the program's warnings quote their upper ends, 10% higher.) Another method may prefer another site, spin or path than r²SCAN's. DD-PBE0 is PBE0 with 1/ε∞ of exact exchange, here 0.33. A full shell with a wide gap was tested for a magnetic state only in r²SCAN. There is no spin–orbit coupling, and no thermal or zero-point term. A cell's highest filled and lowest empty Kohn–Sham levels are given where they lie at the guest, shifted for its images, which can put them outside the gap.", "cells": "The film is modelled by 6 periodic cells, with no surface, which were chosen from 8 for a low energy, a wide gap and few dangling bonds. First the learned potential PET-MAD-S 1.6 quenched them from the melt at a median rate of about 70 K/ps, with springs to keep hot anions from pairing. r²SCAN, in an earlier build of our DFT code, then aged each by keeping whichever of over 100 local disturbances lowered it, and r²SCAN+rVV10 relaxed it to zero stress. This record uses 3 of them.", "check_against_measurements": "We found no measured energy of solution or charge level to check these against. Ten ions' bonds in silica, two silicate glasses and As₂Se₃ were a mean of 3.7% from those in X-ray absorption, and mostly too long, which missed our mark of 3%. The measured ions have compensating charges nearby, which these lack, and six are in a glass of another composition.", "known_errors": "Cells scatter by a median 0.14 eV, and in 10 trials another seed's first search moved the stablest energy by a mean of 0.15 eV (each about 6% of a typical one), and at worst by 0.65 eV. In cells four times as large, 9 energies at charge +1 moved by a mean of 0.02 eV (about 1%), 16 at +2 by 0.10 eV (2%), and 10 at higher charges by 0.25 eV (5%), and at worst by 0.53 eV. About a tenth of charged sites have a potential that is centred away from the guest, and can be further off. VASP's r²SCAN, at the same structures, differed from 21 energies of solution by a mean of 0.04 eV (1.5%). A search twice as hard found a site over 0.1 eV lower for 16 of 81 charges, and ended that much higher for 3. Real films have rarer and deeper sites, and other defects, than a few small cells do, and their density may differ.", "film_alone": {"atoms_in_a_cell": {"Hf": 18, "O": 72, "Si": 18}, "density_g_per_cm3": 5.52, "r²SCAN_permittivity_at_Γ_as_a_median_of_three_cells": {"static": 8.7, "optical": 3.03}, "gap_at_Γ_eV": {"r²SCAN": 4.81, "r²SCAN+rVV10": 4.77, "PBEsol": 4.25, "HSE06": 5.96, "DD-PBE0": 7.52}}, "definitions": "An energy of solution is that of moving one atom from its own crystal (bcc Rb, relaxed in each semilocal method on a dense mesh), or from the vacuum, to the lowest site found in a cell. Any electrons go to or from the middle of that method's gap. A real contact sets another Fermi level, and each eV higher adds the charge × 1 eV, so a negative energy needn't mean that the metal dissolves. A charge is the whole cell's, and needn't be the guest's oxidation state. Its images are corrected by Kumagai and Oba's scheme. Charges from 0 to +1 were tried. A learned potential relaxed over 100 starts in a cell, in its voids and its bonds, and at each charge r²SCAN relaxed the lowest few and some others. The guest replaces no atom, so a slow reaction with the film could end lower. A charge has values only if r²SCAN leaves no loose electron, hole or spin in the film in at least half of the cells, though the film's own bonds may take up or give a pair of electrons. A level under 0 or over the gap lies in a band. Two of the film's atoms count as bonded up to 0.33 Å over their covalent radii's sum, unless both are Si, Ge, B or P and they share two or more N, O or C neighbours. A bond is listed as broken or made only if their distance also changes by over 0.5 Å, and a metal's contacts with metals, Si or Ge aren't listed.", "stablest_charge_at_mid-gap": {"r²SCAN": "+1", "r²SCAN+rVV10": "+1", "PBEsol": "+1", "HSE06": "+1", "DD-PBE0": "+1"}, "its_mean_energy_of_solution_eV": {"from_its_crystal": {"r²SCAN": -3.1, "r²SCAN+rVV10": -3.37, "PBEsol": -2.82}, "from_the_free_atom": {"r²SCAN": -3.84, "r²SCAN+rVV10": -4.2, "PBEsol": -3.65, "HSE06": -3.73, "DD-PBE0": -3.89}}, "references'_moments_μB": {"the_free_atom": 1.0}, "methods_agree_on": {"the_sign_from_its_crystal": true, "the_sign_from_the_free_atom": true}, "by_charge": {"+1": {"mean_from_its_crystal_eV": {"r²SCAN": -3.1, "r²SCAN+rVV10": -3.37, "PBEsol": -2.82}, "mean_from_the_free_atom_eV": {"r²SCAN": -3.84, "r²SCAN+rVV10": -4.2, "PBEsol": -3.65, "HSE06": -3.73, "DD-PBE0": -3.89}, "r²SCAN_lowest_sites": {"cell 1": {"from_its_crystal_eV": -3.36, "charge_correction_in_that_eV": 0.28, "film's_bonds_changed": "none", "neighbours_Å": "O 2.72, O 2.80, O 2.96, O 2.99, O 2.99, O 3.12, O 3.19, O 3.21, O 3.43", "guest's_Bader_charge_e": 0.91, "cell's_moment_μB": 0, "atoms_within_3.6_Å_of_the_guest_xyz": "O -0.16 -0.74 -2.61; O 0.14 1.85 2.10; O -1.99 -1.20 1.84; O 1.76 -1.89 -1.51; O 2.56 0.04 1.55; O 2.71 1.40 -0.65; O 0.59 -0.96 2.98; O -1.43 2.87 0.14; Si -1.23 2.67 1.73; O -2.01 1.14 -2.54; O 1.95 -2.78 1.05"}, "cell 2": {"from_its_crystal_eV": -2.86, "charge_correction_in_that_eV": 0.25, "film's_bonds_changed": {"broken": {"Hf–O": 1}, "made": {"Hf–O": 1}}, "neighbours_Å": "O 2.72, O 2.87, O 2.91, O 2.97, O 2.98, O 3.02, O 3.19, O 3.45", "guest's_Bader_charge_e": 0.89, "cell's_moment_μB": 0, "atoms_within_3.6_Å_of_the_guest_xyz": "O -1.73 0.28 -2.08; O 2.15 1.58 -1.04; O -0.56 -0.02 2.86; O 2.85 -0.76 -0.33; O -1.41 2.10 1.57; O 1.20 -2.77 -0.08; Si 2.71 0.17 -1.67; O 1.66 -0.47 -2.69; O -2.57 -2.24 -0.56; Hf -2.63 0.61 2.18; O -3.43 0.38 0.41"}, "cell 3": {"from_its_crystal_eV": -3.08, "charge_correction_in_that_eV": 0.24, "film's_bonds_changed": {"broken": {"Hf–O": 1, "Si–O": 1}, "made": {"Si–O": 1}}, "neighbours_Å": "O 2.99, O 3.05, O 3.08, O 3.10, O 3.23, O 3.32, O 3.36", "guest's_Bader_charge_e": 0.91, "cell's_moment_μB": 0, "atoms_within_3.6_Å_of_the_guest_xyz": "O -1.68 1.50 1.97; O 2.75 1.18 0.61; O 0.52 0.10 -3.04; O -1.11 -1.17 2.65; O -0.22 -3.00 -1.19; O 0.43 2.52 -2.12; O 0.28 3.17 1.07; Si -1.29 2.90 1.29; O -2.63 -2.14 0.71; O 1.58 1.64 2.76"}}}}, "charges_with_no_value": {"0": "In r²SCAN an electron lies in the film, away from the guest, in most or all of the cells."}, "doubts": ["Some of these results are doubtful; see the notes after them."], "notes_on_the_results": {"doubts": ["At charge +1 in cell 3, the film ends 0.25 eV lower in r²SCAN once the guest is taken out again, and that gain isn't counted."]}, "run_times": ["the guest's starting places, by geometry alone, 3 runs: 6 to 7 s each on 4 vCPUs (AMD EPYC 9755).", "relaxations with a learned potential, and not DFT, 12 runs (109 atoms): 3 to 16 s each on one shared H100.", "relaxations at each charge, in r²SCAN at the searches' cutoff, in our DFT code, 3 runs (109 atoms): 31 to 48 s each on one H100.", "single points in r²SCAN, then r²SCAN+rVV10, then PBEsol, with the search for lower states, in our DFT code, 6 runs (108 to 109 atoms): 161 to 287 s each on 8 vCPUs (AMD EPYC, AMD EPYC 9755).", "single points in HSE06, then DD-PBE0, with the search for lower states, in our DFT code, 3 runs (108 atoms): 18 to 23 s each on one H200.", "single points in HSE06, then DD-PBE0, with the search for lower states, in our DFT code, 3 runs (109 atoms): 18 to 28 s each on one H100.", "relaxations of the film with the guest taken out, in r²SCAN at the searches' cutoff, in our DFT code, 3 runs (108 atoms): 84 to 164 s each on 4 vCPUs (AMD EPYC 9755).", "single points in r²SCAN, with the search for lower states, in our DFT code (108 atoms): 120 s on 8 vCPUs (AMD EPYC 9755).", "the free atom in r²SCAN, in our DFT code (1 atoms): 24 s on 8 vCPUs (AMD EPYC).", "the free atom in r²SCAN+rVV10, in our DFT code (1 atoms): 31 s on 8 vCPUs (AMD EPYC).", "the free atom in PBEsol, in our DFT code (1 atoms): 10 s on 8 vCPUs (AMD EPYC).", "the free atom in HSE06, in our DFT code (1 atoms): 27 s on 8 vCPUs (AMD EPYC).", "the free atom in DD-PBE0, in our DFT code (1 atoms): 64 s on 8 vCPUs (AMD EPYC 9755).", "the guest's own crystal, relaxed in r²SCAN, in our DFT code (1 atoms): 12 s on 8 vCPUs (AMD EPYC).", "the guest's own crystal, relaxed in r²SCAN+rVV10, in our DFT code (1 atoms): 15 s on 8 vCPUs (AMD EPYC).", "the guest's own crystal, relaxed in PBEsol, in our DFT code (1 atoms): 9 s on 8 vCPUs (AMD EPYC)."]}